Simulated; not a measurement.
{"formula": "Ag2(PF6)F2", "space_group": "P-3m1", "property": "electric field gradients and quadrupole couplings", "method": {"name": "r²SCAN", "program": "dft", "known_error": "In our tests on 74 crystals, none a known magnet or with a U, 83 quadrupole couplings lay typically 10% from the measured ones, but small ones can be far off, and in four salts with nearly degenerate d orbitals Fe's Mössbauer splittings were mostly 1.6 to 3 times too large."}, "notes": ["The gradients are for atoms at rest. Vzz is the tensor's principal value of largest size. A site's number counts its element's sites in the structure's order.", "The gradients are those of the magnetic state, whose order, uneven filling of the orbitals or slight distortion can give a site a gradient or an asymmetry that the structure's symmetry forbids. Where it makes a site's atoms differ, the largest is given.", "The remaining notes are on the crystal's structure and ground state.", "Without a U, r²SCAN can turn an insulating oxide or halide with moments into a metal.", "r²SCAN can give a metal moments that are too large, or that the real one lacks, and can choose the wrong order."], "caution": "Some of these results are doubtful; see the notes after them.", "structure": {"cell": {"a": 6.485, "c": 4.21}, "sites": [["Ag", "2d", "1/3", "2/3", 0.2222], ["P", "1a", 0, 0, 0], ["F", "2d", "1/3", "2/3", 0.722], ["F", "6i", 0.1175, 0.8825, 0.2208]], "relaxed_in": "r²SCAN", "starting_structure": "a calculated one from the Alexandria database"}, "values": {"sites": {"Ag": {"Vzz_1e21_V_per_m2": 0.75, "asymmetry": 0.03, "Vzz_axis": "along c (towards a neighbouring F)"}, "P": {"Vzz_1e21_V_per_m2": 0.22, "asymmetry": 0.02}, "F1": {"Vzz_1e21_V_per_m2": 18.7, "asymmetry": 0.0}, "F2": {"Vzz_1e21_V_per_m2": 20.3, "asymmetry": 0.04}}}, "ground_state": {"method": "r²SCAN", "program": "dft", "energy_above_hull_meV_per_atom": 78, "magnetic_order": "antiferromagnetic", "kind_of_order_is_decided_in_this_method": false}, "notes_on_the_results": {"notes": ["At Ag, a coarser mesh of k-points changes the gradient by 8%.", "By Löwdin's projections, Ag's d orbitals hold 9.63 electrons, and dxy + dx²−y² − (dxz + dyz)/2 − dz² is +0.35, with z along the axis of Vzz. These counts move charge from anions to cations, so they compare only between sites with like neighbours, and to about 0.03 electron. A positive imbalance makes Vzz more positive, but uneven p orbitals, which aren't counted, often outweigh it.", "At P, F1 and F2, a coarser mesh of k-points may change the gradient by up to a quarter, or by 0.04 × 10²¹ V/m² where it is small.", "The remaining notes are on the crystal's structure and ground state.", "The magnetic order is undecided, since the lowest states are too close to rank with confidence.", "The ground state's Fermi level lies about 0.6 eV below a gap of about 2.5 eV, with 2 holes between them for every 22 atoms."]}, "run_times": {"this_property": ["r²SCAN single point with electric field gradients, 2 runs (22 atoms, spin-polarised): 42 s (288 k-points) and 68 s (616 k-points) on 16 vCPUs (AMD EPYC).", "r²SCAN single point (22 atoms, 384 k-points, spin-polarised): 51 s on 16 vCPUs (AMD EPYC).", "Together these used 43 vCPU-minutes."]}}